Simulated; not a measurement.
{"formula": "Ga2TeSe4", "space_group": "I4/m", "property": "surface energy and band edges", "of": {"face": "(1 0 1)", "termination": "Se, with Ga at 0.40 Å beneath it as cut"}, "method": {"name": "r²SCAN+rVV10 on a slab, with HSE06 for the band edges that are marked so", "program": "dft", "known_error": "In our tests on ten faces, ionisation energies were on average 0.4 eV off in HSE06 and 0.8 in r²SCAN, and up to 1.1 and 1.7 too low (MgO), and seven faces' affinities 0.3 and 0.4 eV off on average, and up to 0.9 and 1.2; the surface energy is untested."}, "notes": ["The band edges are the crystal's own, and leave out the face's states in the gap.", "The cut breaks 5.4 Ga–Se (2.43 Å) bonds per nm², for the two new faces together.", "The slab is bare and stoichiometric. A learned potential (PET-OMat) chose its cut and starting positions, from which r²SCAN+rVV10 relaxed it, with its middle held. A reconstruction may have been missed.", "The values leave out spin–orbit coupling.", "The remaining notes are on the crystal's structure and ground state.", "The gap in r²SCAN+rVV10 is typically 20 to 30% too narrow, by our tests."], "caution": "Some of these results are doubtful; see the notes after them.", "values": {"surface_energy_J_per_m2": 0.48, "ionisation_energy_eV": 5.79, "electron_affinity_eV": 4.06, "ionisation_energy_hse06_eV": 6.06, "electron_affinity_hse06_eV": 3.86, "gap_at_face_eV": 1.61, "empty_surface_states_below_conduction_bottom_eV": 0.11, "tensile_surface_stress_averaged_over_directions_N_per_m": -0.2, "outer_atoms_move_out_from_slab_middle_A": {"Se": 0.24}}, "structure": {"cell": {"a": 7.509, "c": 6.402}, "sites": [["Ga", "4d", 0, 0.5, 0.25], ["Te", "2a", 0, 0, 0], ["Se", "8h", 0.1769, 0.3329, 0]], "relaxed_in": "r²SCAN+rVV10", "starting_structure": "a calculated one, made by putting other elements into a structure from the Materials Project or the Crystallography Open Database and relaxing it with the learned potential PET-OMat", "slab": {"atoms": 35, "thickness_A": 24.4, "surface_cell": {"a": 6.2, "b": 6.2, "gamma": 105.5}}}, "ground_state": {"method": "r²SCAN+rVV10", "program": "dft", "energy_above_hull_meV_per_atom": 0, "magnetic_order": "none"}, "notes_on_the_results": {"notes": ["Relaxing forms new Ga–Se bonds of 2.72 Å in place of severed ones.", "It moves Ga atoms by up to 1.2 Å, so the values are of a face that has rearranged, and may no longer end as it was cut."]}, "run_times": {"this_property": ["The learned potential PET-OMat, first guess at the structure, which DFT may not use (7 atoms): 7 s on 4 vCPUs (AMD EPYC).", "The learned potential PET-OMat, screening and relaxations of candidate slabs, 3 runs (at most 128 atoms): from 47 s (1 face) to 4.0 min (13 faces) on 16 vCPUs, summing to 5.8 min.", "r²SCAN+rVV10 relaxation in a fixed cell, 6 runs (cell with vacuum): from 16 s (21 atoms, 9 k-points, 8 steps) to 77 s (42 atoms, 6 k-points, 6 steps) on 16 vCPUs, summing to 5.3 min.", "r²SCAN+rVV10 single point, 7 runs (cell with vacuum): from 15 s (42 atoms, 4 k-points) to 1.7 min (56 atoms, 8 k-points) on 16 vCPUs, summing to 4.3 min.", "r²SCAN+rVV10 single point, 5 runs: from 10 s (7 atoms, 80 k-points) to 30 s (28 atoms, 4 k-points, cell with vacuum) on 4 vCPUs (Intel Xeon), summing to 87 s.", "r²SCAN+rVV10 single point with band energies, 3 runs (cell with vacuum): from 46 s (35 atoms, 16 k-points, bands at 20 k-points) to 1.7 min (56 atoms, 8 k-points, bands at 14 k-points) on 16 vCPUs (Intel Xeon), summing to 3.9 min.", "r²SCAN+rVV10 single point with band energies (7 atoms, 45 k-points, bands at 1 k-point): 5 s on 4 vCPUs (Intel Xeon).", "HSE06 single point with band energies (7 atoms, 45 k-points, bands at 8 k-points): 36 s on 16 vCPUs (Intel Xeon).", "HSE06 single point, 3 runs (4 k-points, cell with vacuum): from 22 s (21 atoms) to 3.0 min (42 atoms) on 16 vCPUs, summing to 4.0 min.", "Together these used 6.5 vCPU-hours.", "These runs were for 3 cuts of its faces together."]}}